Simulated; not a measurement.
{"step": "SiI3* → SiI2* + I*", "covered_by": "O*, 9 in the cell, or 7.7 a nm²", "face": "CoSi(100)", "about": "Part of a network of reactions for the thermal atomic layer deposition of CoSi on itself. The slab was cut from the crystal at rev-vdW-DF2's lattice (a = 4.419 Å), and is 7.5 Å thick, with its lowest 50% of atoms held and Co and Si outermost. In rev-vdW-DF2 it had the lowest surface energy, by only 1 to 3%, of 29 endings of 6 low-index faces that aren't polar, each in its smallest cell, at chemical potentials midway between those of the film's equilibria with its two neighbouring solids. In rev-vdW-DF2's tests of this slab with Cl, CO and an adatom, a finer k-mesh than the energies' moved an energy of adsorption by up to 0.008 eV (0.5%), a wider cell (where the site was the same) by 0.005 eV (0.3%), and more held layers by 0.01 eV (0.7%), where the percentages are of those energies' mean size. The clean slab has no moment in rev-vdW-DF2, but r²SCAN+rVV10 has a magnetic state that is 20 meV an atom lower, which isn't used.", "method": "Plane-wave PAW DFT in our DFT code. rev-vdW-DF2 made the structures and vibrations, from starts that learned potentials proposed, and r²SCAN+rVV10, optB88-vdW and RPBE are single points on those structures. optB88-vdW is close kin to rev-vdW-DF2, so their agreement shows little. RPBE has no dispersion, so it binds large fragments too weakly, to the slab and to each other. A star marks what is adsorbed. Energies are electronic, with no zero-point energy unless they say so. PET-MAD ran with D3 dispersion. The slab is Co48Si48, with its lowest 48 atoms held, in a cell of 1.17 nm² by 25 Å, with a dipole correction. Its k-mesh is 2×2 shifted for structures and 3×3 for energies, which are extrapolated from a Gaussian smearing of 0.2 eV. Each energy had a search for lower electronic states. rev-vdW-DF2's also tested for a magnet, and the other methods have spin only where it found one. In a bond or a structure the slab's atoms are marked (s) and the layer's (l), and z is from the slab's highest atom under the layer alone. Atoms count as bonded within 1.22 times the sum of their covalent radii plus 0.1 Å, and hollows of different stacking aren't told apart. Wavenumbers are with the slab held still, so by the reduced mass the stretch of a bond to one of its atoms is too low, by up to about half where that atom is much the lighter. The layer is held still too, so the stretch of a heavy atom's bond to one of its light atoms can be several times too low. The layer's copies are spectators, and whatever the equation names is added to them. Every structure has that same count, which stay whole on the slab but are arranged anew, and its energy is taken against the layer alone, as its own search arranged it, which needn't be the lowest way. What is added can squeeze the spectators into the rest of a small cell, which can cost more than on a wide face at this coverage. Only a metal atom that is added, bare or in a complex, may bond to spectators, and not if one of its ligands is their like. Any other bond to one counts as another species, and so as another step. Whether such a layer would form, or last at a process's temperature, isn't tested here. Each reactant and product is at its lowest found, in a cell of its own with the whole layer.", "the_layer_alone_in_rev-vdW-DF2": {"copies_by_their_bonds": {"O to 1 Co and 2 Si": 6, "O to 2 Co and 1 Si": 2, "O to 1 Co and 1 Si": 1}}, "search": "The learned potential PET-MAD began 18 scans and 40 guesses with the bonds half made, tried tops in 80 further arrangements of the spectators, and refined the lowest. DFT tried 3 of its lowest paths, and a lower one may exist. Moves between sites, of the spectators too, are taken to be faster than the step.", "known_errors": ["Against 15 barriers of small molecules on Ru, Rh, Ir and NiAl, derived from measurements (three are those of functionals that match molecular beams, one of them RPBE), the mean absolute error was 0.41 eV (46% of the mean size) in rev-vdW-DF2, 0.50 (55%) in r²SCAN+rVV10, 0.35 (39%) in optB88-vdW and 0.16 (18%) in RPBE. On average rev-vdW-DF2 put the 7 from the gas 0.56 eV (77%) too low, the 5 splittings on the surface 0.29 eV (31%) too low and the 3 recombinations 0.28 eV (22%) too high. In rev-vdW-DF2, 29 differences between them of over 0.2 eV (0.87 on average) were 58% off, and 86% had the right sign. So rev-vdW-DF2 missed our pass mark (0.2 eV and 25%, with differences under 50% off and 85% right in sign). RPBE met it. Trends between faces are barely tested. No measured case had a halogen, a precursor or a large ligand, or was on Mo or a silicide.", "That check is of clean faces. Among spectators only two values were checked, water's binding among O on Ru and CO's barrier to burning among O on Rh (with 0.44 of a layer, against the measured 0.5), and the mean absolute error was 0.18 eV (20% of the mean size) in rev-vdW-DF2, 0.33 (37%) in r²SCAN+rVV10, 0.18 (21%) in optB88-vdW and 0.27 (30%) in RPBE. These are too few for a pass.", "A lower arrangement may exist. A fragment that is no step's reactant has seldom had such a start.", "Of 161 random states and tops on covered faces, a search twice as long from another seed found one lower by over 0.1 eV for 29 (18%), by 1.12 eV at most, and only a higher one for 25. It found one for 1 of the 2 that had none.", "In 14 random cases with no spin in the narrower cells, VASP's r²SCAN+rVV10 gave the saddles' heights over their two ends within 0.008 eV of this program's on average (1.0% of their mean size), and 0.04 eV at worst."], "outcome": "The top is a saddle that was converged on DFT's forces, with a negative curvature along its mode. DFT relaxations from its two sides gave the structures before and after it. Those could stop at 0.05 eV/Å, so either may be a shelf and no true minimum.", "top_above_the_reactants_eV": {"covered": {"r²SCAN+rVV10": 0.24, "optB88-vdW": 0.44, "RPBE": 0.35}}, "top_above_the_products_eV": {"covered": {"r²SCAN+rVV10": 0.98, "optB88-vdW": 1.05, "RPBE": 0.01}}, "reaction_energy_eV": {"covered": {"rev-vdW-DF2": -0.49, "r²SCAN+rVV10": -0.74, "optB88-vdW": -0.61, "RPBE": 0.34, "range": "1.08 eV, 198% of their mean size (0.25 eV without RPBE)", "signs": "differ, but only by RPBE's"}, "clean": {"rev-vdW-DF2": -0.58, "r²SCAN+rVV10": -0.69, "optB88-vdW": -0.46, "RPBE": -0.41}}, "rates": {"about": "By transition-state theory, at kT/h over the highest in free energy of the top and the two sides, with no tunnelling, diffusion or count of equivalent paths. Where two fragments meet, a constant is per site, and is to be multiplied by both coverages. The adsorbate's atoms vibrate harmonically on a rigid slab, with imaginary modes and those under 50 cm⁻¹ raised to that, which understates the entropy of what is loosely bound. They leave out the layer's own vibrations and the entropy of its arrangements.", "°C": [200, 300, 400], "forward": {"rev-vdW-DF2_zero_point_change_to_the_top_eV": -0.01, "rev-vdW-DF2_prefactor_over_the_top_at_300_°C_per_s": "2.7e+12", "log10_rate_constant_per_s": {"rev-vdW-DF2": [9.0, 9.6, 10.1], "r²SCAN+rVV10": [9.9, 10.4, 10.7], "optB88-vdW": [7.8, 8.6, 9.2], "RPBE": [8.8, 9.4, 9.9], "range": [2.1, 1.8, 1.5], "range_without_RPBE": [2.1, 1.8, 1.5]}}, "backward": {"rev-vdW-DF2_zero_point_change_to_the_top_eV": 0.0, "rev-vdW-DF2_prefactor_over_the_top_at_300_°C_per_s": "2.0e+12", "log10_rate_constant_per_s": {"rev-vdW-DF2": [3.6, 5.2, 6.2], "r²SCAN+rVV10": [1.8, 3.7, 4.9], "optB88-vdW": [1.1, 3.1, 4.4], "RPBE": [12.2, 12.2, 12.2], "range": [11.1, 9.1, 7.8], "range_without_RPBE": [2.5, 2.1, 1.8]}}}, "in_rev-vdW-DF2": {"apart": {"SiI3*": "I to 1 Co and 1 Si; Si to 1 Co and 1 Si; I to 1 Co", "I*": "I to 1 Co and 1 Si", "SiI2*": "I to 1 Co; Si to 2 Co and 2 Si; I to 1 Co and 1 Si"}, "along_the_path": {"before": {"eV_against_the_top_on_the_structures_mesh": -0.27, "parting_I1–Si2_Å": 2.88, "bonded": "I to 1 Co and 1 Si; Si to 1 Co and 1 Si; I to 1 Co"}, "top": {"eV_against_the_top_on_the_structures_mesh": 0.0, "parting_I1–Si2_Å": 4.44, "bonded": "I to 1 Co and 1 Si; Si to 1 Co and 1 Si; I to 1 Co"}, "after": {"eV_against_the_top_on_the_structures_mesh": -0.01, "parting_I1–Si2_Å": 4.35, "bonded": "I to 1 Co and 1 Si; Si to 1 Co and 1 Si; I to 1 Co"}}, "at_the_top": {"bonds_to_the_slab_Å": {"I1–Co(s)": [2.55], "I1–Si(s)": [2.94], "Si2–Co(s)": [2.11], "Si2–Si(s)": [2.57], "I4–Co(s)": [2.65]}, "own_bonds_Å": {"Si2–I3": 2.45, "Si2–I4": 2.53}, "bader_charge_e": 0.07, "bader_charges_e": {"I1": -0.26, "Si2": 1.01, "I3": -0.41, "I4": -0.27}, "work_function_eV": {"the_layer_alone": 5.21, "with_it": 5.14}, "moment_of_the_cell_μB": {"the_layer_alone": 0.26, "with_it": 0.35}, "wavenumbers_cm-1": "18 36 36 41 48 77 90 102 121 126 333 447", "to_the_nearest_spectators_Å": ["I4–O(l) 3.22", "I1–O(l) 3.49", "Si2–O(l) 3.58"], "structure_Å": "I1 0.00 0.00 2.26; Si2 2.70 -3.49 1.75; I3 3.25 -2.39 3.88; I4 1.28 -5.49 2.36; Si(s) -1.46 0.73 -0.18; Co(s) 0.60 -0.27 -0.21; Si(s) 1.45 -2.35 -0.18; Co(s) 3.56 -3.35 -0.17; Co(s) 0.69 -6.25 -0.11; O(l) 0.29 -8.06 0.70; O(l) 1.15 2.72 0.39; O(l) 4.33 -0.55 0.51"}}, "notes": ["On the clean face's lowest proposed path DFT found no saddle, as it only falls towards the products, so there is no top to compare."], "doubts": ["Some of these results are doubtful; see the notes after them."], "notes_on_the_results": {"doubts": ["SiI3*, with the layer, moves an atom of the slab by about 1.45 Å, so it doesn't simply lie on the face as that was cut.", "SiI3* has a moment, but r²SCAN+rVV10 would make the whole slab a magnet. So that method ran without spin, and its energy includes rev-vdW-DF2's change with spin, of -0.02 eV.", "In rev-vdW-DF2 2 of 4 starts of SiI3* on the clean face didn't stay as they were. The lowest of those became SiI2* + I*, 0.30 eV below the given state, which may be short-lived.", "I*, with the layer, moves an atom of the slab by about 1.73 Å, so it doesn't simply lie on the face as that was cut.", "I* has a moment, but r²SCAN+rVV10 would make the whole slab a magnet. So that method ran without spin, and its energy includes rev-vdW-DF2's change with spin, of -0.01 eV.", "SiI2*, with the layer, moves an atom of the slab by about 0.9 Å, so it doesn't simply lie on the face as that was cut.", "SiI2* has a moment, but r²SCAN+rVV10 would make the whole slab a magnet. So that method ran without spin, and its energy includes rev-vdW-DF2's change with spin, of -0.02 eV.", "In rev-vdW-DF2 1 of 3 starts of SiI2* on the clean face didn't stay as they were. The lowest of those became SiI* + I*, 0.21 eV above the given state, which may be short-lived.", "On a rigid slab the saddle has no imaginary mode, so its lowest one is left out of the rates.", "The top, with the layer, moves an atom of the slab by about 1.37 Å, so it doesn't simply lie on the face as that was cut.", "The top has a moment, but r²SCAN+rVV10 would make the whole slab a magnet. So that method ran without spin, and its energy includes rev-vdW-DF2's change with spin, of -0.01 eV.", "The top is taken against the reactant's rearranged layer too.", "The layer alone has a moment, but r²SCAN+rVV10 would make the whole slab a magnet. So that method ran without spin, and its energy includes rev-vdW-DF2's change with spin, of -0.02 eV."]}, "run_times": ["a search for a fragment's layers with the learned potential PET-MAD (124 atoms): 7,190 s on 16 vCPUs (AMD EPYC).", "anneals by molecular dynamics, and relaxations with a learned potential, and not DFT (105 atoms): 126 s on one shared H100.", "relaxations with a learned potential, and not DFT (105 atoms): 1 s on one shared H100.", "rev-vdW-DF2 relaxation of a slab in our DFT code, 5 runs (105 atoms): 70 to 109 s each on 16 vCPUs (AMD EPYC).", "rev-vdW-DF2 single point on a slab in our DFT code, with a search for lower electronic states, 9 runs (105 to 109 atoms): 43 to 2,880 s each on 16 vCPUs (AMD EPYC, Intel Xeon).", "a search for a fragment's poses with the learned potential PET-MAD (100 atoms): 713 s on 16 vCPUs (AMD EPYC).", "a search for a step's saddles with the learned potential PET-MAD, 2 runs (100 to 109 atoms): 1,018 to 1,768 s each on 16 vCPUs (AMD EPYC).", "a search for a fragment's poses among spectators with the learned potential PET-MAD (109 atoms): 734 s on 16 vCPUs (Intel Xeon).", "rev-vdW-DF2 search for a saddle and its ends in our DFT code, with the learned potential PET-MAD choosing the steps (109 atoms): 2,541 s on 16 vCPUs (Intel Xeon).", "r²SCAN+rVV10 single point on a slab in our DFT code, with a search for lower electronic states, 3 runs (105 to 109 atoms): 144 to 353 s each on 16 vCPUs (AMD EPYC, Intel Xeon).", "optB88-vdW single point on a slab in our DFT code, with a search for lower electronic states, 3 runs (105 to 109 atoms): 914 to 1,717 s each on 32 vCPUs (Intel Xeon).", "RPBE single point on a slab in our DFT code, with a search for lower electronic states, 3 runs (105 to 109 atoms): 763 to 1,310 s each on 32 vCPUs (AMD EPYC, Intel Xeon).", "rev-vdW-DF2 force constants of an adsorbate by finite differences in our DFT code (109 atoms): 463 s on 16 vCPUs (AMD EPYC)."]}